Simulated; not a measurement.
{"material": "amorphous Y₅₃Lu₂₇Hf₂₀ oxide", "nominal_atomic_percent": {"Hf": 7.69, "Lu": 10.38, "O": 61.54, "Y": 20.38}, "how_its_cells_were_made": "The learned potential PET-MAD-S 1.6 cooled 6 melts of about 100 atoms (starting temperature 4200 to 4500 K) at 93 to 290 K/ps, with its pressure corrected to DFT's, to 45% of their starting temperature, and then to 300 K in a few ps. VASP, in r²SCAN+rVV10 without spin, then relaxed each glass's atoms and volume at 0 K. Springs kept the hot anions from pairing. So fast a quench leaves more disorder than a real glass has, and the composition may really crystallise or unmix.", "cells": 6, "density": {"method": "The volume that VASP's r²SCAN+rVV10 gave after the learned potential's quench.", "known_error": "It was 4% from the measured density (root mean square) in 45 oxide glasses and dense films.", "g_per_cm3": 7.09}, "thermal_conductivity": {"method": "Calculated by the harmonic theory of Allen and Feldman, in r²SCAN+rVV10 without spin, by our plane-wave PAW DFT code. That relaxed each cell's atoms again at its volume, to 0.003 eV/Å, and found its force constants by perturbation theory, at 500 eV and Γ. They were interpolated to 4×4×4 wavevectors, with the long-ranged forces of the Born charges. A mode's diffusivity sums its couplings to the others by the heat flux, and we gave that sum's delta function a Gaussian's standard deviation of 0.99 to 1 meV, which is four spacings of the lower half of the modes. The modes have Bose–Einstein statistics, and the structure is frozen at every temperature. Anharmonicity, the long free paths of sound waves, any electrons' heat and a film's interfaces are left out.", "known_error": "It usually reads low, and it failed its check on films. For about 55 bulk oxide glasses at room temperature, it gave a median 0.8 of the measured value, and 0.65 to 1.1 for eight in ten. About a quarter of those were measured as diffusivities, which we multiplied by our own heat capacities. For 19 oxide and nitride films the median was 0.8 too, but that range was 0.5 to 1.6, and it predicted the changes between one laboratory's films no better than assuming none. In–Zn and In–Ga–Zn oxides read 0.45 to 0.75, and no oxide of Hf or Zr could be checked. Other temperatures are nearly unchecked, and the cold values can be much lower still, as Si₃N₄'s was at 100 K.", "numerical_tests": "In tests on three to fourteen oxide cells each, other k-points, a higher cutoff or HSE06 moved the value at 300 K by under 2%. Twice the atoms moved Al₂O₃'s by 2%, and SiO₂'s by −1 ± 8%. VASP's force constants, with our own sum, agreed within 3% in two cells.", "at_300_k_w_per_m_k": 0.796, "its_standard_error_over_the_cells": 0.01, "by_cell_at_300_k_w_per_m_k": {"1": 0.794, "2": 0.795, "3": 0.794, "4": 0.825, "5": 0.831, "6": 0.739}, "thermal_diffusivity_at_300_k_mm2_per_s": 0.337, "by_temperature_w_per_m_k": {"100 K": 0.423, "150 K": 0.573, "200 K": 0.677, "250 K": 0.748, "300 K": 0.796, "400 K": 0.854, "500 K": 0.884, "600 K": 0.902}}, "minimum_thermal_conductivity": {"method": "Cahill and Pohl's formula, for comparison, with the speeds of sound from Voigt's averages of VASP's r²SCAN+rVV10 elastic constants. For those a learned potential proposed how the ions follow a strain.", "known_error": "For about 75 oxides and nitrides, the value at 300 K was a median 1.0 times the measured one, and 0.7 to 1.6 for eight in ten. Such cells' Young's moduli average about a fifth under the measured ones, so the speeds are probably a tenth low.", "longitudinal_and_transverse_speeds_km_per_s": [4.78, 2.52], "at_300_k_w_per_m_k": 0.85, "at_high_temperature_w_per_m_k": 0.94}, "thermodynamics": {"method": "Our harmonic sums over the same r²SCAN+rVV10 modes of our DFT code, at constant volume.", "known_error": "They weren't checked against measurements. They leave out anharmonicity, expansion, the glass transition and the configurational entropy.", "heat_capacity_j_per_g_k": {"100 K": 0.148, "150 K": 0.219, "200 K": 0.271, "250 K": 0.308, "300 K": 0.333, "400 K": 0.365, "500 K": 0.382, "600 K": 0.392}, "vibrational_entropy_at_300_k_j_per_k_and_mole_of_atoms": 22.2, "zero_point_energy_mev_per_atom": 59.6}, "vibrations": {"method": "Our sums over the same harmonic r²SCAN+rVV10 modes and Allen–Feldman diffusivities of our DFT code, with the cells pooled. A participation ratio is 1 where all atoms share a mode's energy equally.", "known_error": "They weren't checked against measurements. In four cells of various glasses, VASP's wavenumbers agreed within about 5 cm⁻¹ (root mean square). So small a cell describes the lowest band poorly, and overstates a localised mode's participation ratio.", "columns": ["per cent of the modes", "their mean diffusivity in mm²/s", "per cent of the conductivity at 300 K", "their mean participation ratio at Γ", "per cent of the infrared intensity at Γ, by the Born charges of every cell"], "by_wavenumber_per_cm": {"0 to 50": [2.2, 0.771, 6.3, 0.2, 0.2], "50 to 100": [9.1, 0.484, 16.1, 0.24, 1.0], "100 to 150": [11.4, 0.411, 16.9, 0.29, 2.1], "150 to 200": [9.5, 0.362, 12.0, 0.34, 3.9], "200 to 250": [8.9, 0.286, 8.6, 0.35, 10.0], "250 to 300": [8.1, 0.266, 6.9, 0.37, 16.2], "300 to 350": [7.8, 0.28, 6.6, 0.34, 19.1], "350 to 400": [8.4, 0.291, 7.0, 0.33, 16.3], "400 to 450": [8.6, 0.278, 6.3, 0.32, 12.6], "450 to 500": [7.4, 0.263, 4.8, 0.31, 7.6], "500 to 550": [5.4, 0.258, 3.2, 0.29, 4.5], "550 to 600": [5.0, 0.249, 2.6, 0.28, 2.7], "600 to 650": [3.9, 0.249, 1.8, 0.24, 1.8], "650 to 700": [2.7, 0.169, 0.8, 0.14, 1.2], "700 to 750": [1.2, 0.042, 0.1, 0.07, 0.5], "750 to 800": [0.3, 0.021, 0.0, 0.03, 0.2]}}, "dielectric_response": {"method": "Perturbation theory in r²SCAN+rVV10 by our DFT code, on a shifted 2×2×2 mesh, with the ions' part from the harmonic modes at Γ. One soft mode can dominate that part in a cell, so these are medians over every cell.", "known_error": "These weren't themselves checked against measurements. In 356 oxide cells both constants were a median 2% above those of a method in VASP, whose static constant erred by about 25% against measured oxides. That one was 1.6 to 1.8 times too high for five of nine films with much La or Zr, and only 0.4 to 0.6 of the four highest measured constants, those of Nb₂O₅, SrTa₂O₆, LaLuO₃ and a bismuth borate.", "electronic_dielectric_constant": 4.02, "static_dielectric_constant": 19.1, "mean_born_charges_e": {"Hf": 4.73, "Lu": 3.59, "O": -2.43, "Y": 3.75}}, "notes_on_the_results": {"remarks": ["1 of the 6 melts showed Bragg peaks at first, and ended amorphous only when cooled again, faster."]}, "run_times": ["r²SCAN+rVV10 relaxation, perturbation theory with a field and Allen–Feldman sums in our DFT code, 6 runs (99 to 101 atoms): 717 to 938 s each on 16 vCPUs (AMD EPYC)."]}